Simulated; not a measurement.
{"formula": "Y6PtTe2", "space_group": "P-62m", "property": "electric field gradients and quadrupole couplings", "method": {"name": "r²SCAN+rVV10", "program": "dft", "known_error": "These runs use the DFT code's usual PAW data, as the ground state did."}, "notes": ["The gradients are for atoms at rest. Vzz is the tensor's principal value of largest size. A site's number counts its element's sites in the structure's order.", "Spin–orbit coupling is left out, which can move the gradients at and beside Pt and Te. In our tests it moved some heavy elements' by next to nothing, and Bi's in Bi₂Se₃ by over half.", "We haven't compared a gradient at Pt with measurement, so the known error doesn't cover it.", "The gradients are those of the magnetic state, whose order, uneven filling of the orbitals or slight distortion can give a site a gradient or an asymmetry that the structure's symmetry forbids. Where it makes a site's atoms differ, the largest is given."], "caution": "Some of these results are doubtful; see the notes after them.", "values": {"sites": {"Y1": {"Vzz_1e21_V_per_m2": -4.02, "asymmetry": 0.92}, "Y2": {"Vzz_1e21_V_per_m2": -5.89, "asymmetry": 0.62}, "Pt": {"Vzz_1e21_V_per_m2": 32.6, "asymmetry": 0.0, "Vzz_axis": "along c"}, "Te": {"Vzz_1e21_V_per_m2": -9.05, "asymmetry": 0.0}}}, "structure": {"cell": {"a": 8.37, "c": 3.993}, "sites": [["Y", "3f", 0.3999, 0, 0], ["Y", "3g", 0.7563, 0, 0.5], ["Pt", "1a", 0, 0, 0], ["Te", "2d", "1/3", "2/3", 0.5]], "relaxed_in": "r²SCAN+rVV10", "starting_structure": "a calculated one from the Alexandria database"}, "ground_state": {"method": "r²SCAN+rVV10", "program": "dft", "energy_above_hull_meV_per_atom": 30, "magnetic_order": "ferromagnetic", "kind_of_order_is_decided_in_this_method": false}, "notes_on_the_results": {"notes": ["By Löwdin's projections in the DFT code, Pt's d orbitals hold 8.93 electrons, and dxy + dx²−y² − (dxz + dyz)/2 − dz² is +0.07, with z along the axis of Vzz. These counts move charge from anions to cations, so they compare only between sites with like neighbours, and to about 0.03 electron. A positive imbalance makes Vzz more positive, but uneven p orbitals, which aren't counted, often outweigh it.", "The gradient at Pt is what is left of large parts that cancel.", "At Y1, Y2 and Te, a coarser mesh of k-points may change the gradient by up to a quarter, or by 0.04 × 10²¹ V/m² where it is small.", "Where the asymmetry is near 1, Vzz's sign and axis say little.", "The remaining notes are on the crystal's structure and ground state.", "Another structure of this formula, one built by analogy with a form of Y₆PdTe₂, in space group Pnma, lies 30 meV per atom below the crystal.", "The magnetic order is undecided, since a rougher run with opposed spins, which are slight within the atomic spheres, ended near or below parallel spins and wasn't followed up. DFT often gives a metal weak moments that the real one lacks, so this one's may not be real."]}, "run_times": {"this_property": ["r²SCAN+rVV10 single point with electric field gradients (9 atoms, 2,100 k-points, spin-polarised): 89 s on 16 vCPUs (Intel Xeon).", "r²SCAN+rVV10 single point with electric field gradients on a coarser k-mesh as a check (9 atoms, 1,024 k-points, spin-polarised): 4.8 min on 4 vCPUs (Intel Xeon).", "r²SCAN+rVV10 single point (9 atoms, 468 k-points, spin-polarised): 48 s on 16 vCPUs (AMD EPYC).", "Together these used 56 vCPU-minutes."]}}